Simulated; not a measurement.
{"formula": "LiZn2ReN4", "space_group": "Pmn2_1", "property": "relaxed structure and formation energy", "method": {"name": "r²SCAN", "program": "dft", "known_error": "On compounds other than oxides and halides in our tests, it missed measured formation enthalpies by 0.06 eV per atom and volumes by 1.6% on average. Its competing phases and elements may have used any of our builds. Put on one zero, their energies agreed within 0.13 meV per atom in nine of ten, but about one magnetic run in fifty ended in another state."}, "notes": ["A learned potential took the relaxation's first steps, and DFT finished it. No distortion of lower symmetry was looked for, except any that an order of spins or orbitals brings, so the crystal may be unstable against one.", "The values with spin–orbit coupling rest on a further run, with no atom moved. All the others leave it out.", "The hull is built from a list of measured and predicted phases of these elements, in the same method. Most of those were relaxed by a learned potential and then loosely by DFT, which in a few left the potential's cell as it was.", "In our tests the cohesive energies of 22 transition metals missed by 0.4 eV per atom on average, and a compound carries its elements' errors in proportion.", "A label such as N1 counts that element's sites, in the structure's order.", "The formation energy is relative to bcc Li, hcp Zn, hcp Re and N₂ molecules.", "Our list of phases has no other structure of this formula, so none was compared.", "The gap in r²SCAN is typically 20 to 30% too narrow, by our tests."], "values": {"formation_energy_eV_per_atom": -0.389, "energy_above_hull_meV_per_atom": 0, "cohesive_energy_eV_per_atom": 4.29, "band_gap_eV": 2.23, "gap_is_direct": false, "least_direct_gap_eV": 2.56, "density_g_per_cm3": 6.54, "volume_Å3_per_atom": 12.05, "magnetic_order": "none", "formation_energy_with_spin_orbit_eV_per_atom": -0.381, "band_gap_with_spin_orbit_eV": 2.19, "least_direct_gap_with_spin_orbit_eV": 2.54, "dimensions_of_bonding": 3, "is_polar": true, "nearest_neighbours_Å": {"Re–N": 1.81, "Zn–N": 2.02, "Li–N": 2.1}, "neighbours": {"Li": "4 N (2 at 2.10, 1 at 2.12 and 1 at 2.14 Å) [LiN₄ tetrahedron, angles 107 to 118°]", "Zn": "4 N at 2.02 Å [ZnN₄ tetrahedron]", "Re": "4 N (1 at 1.81 and 3 at 1.82 Å) [ReN₄ tetrahedron]", "N1": "1 Re at 1.82 Å, 2 Zn at 2.02 Å and 1 Li at 2.14 Å", "N2": "1 Re at 1.81 Å, 2 Zn at 2.02 Å and 1 Li at 2.12 Å", "N3": "1 Re at 1.82 Å, 2 Zn at 2.02 Å and 1 Li at 2.10 Å"}, "shortest_distances_of_other_pairs_Å": {"Zn–Re": 3.2, "Li–Zn": 3.2, "Li–Re": 3.21, "Zn–Zn": 3.24}, "lowest_mixture_of_other_formulas": [{"formula": "LiReN2", "space_group": "P6_3/mmc", "share_of_atoms": 0.5, "formation_energy_eV_per_atom": -0.665, "structure_is_from": "our own calculations"}, {"formula": "Zn3N2", "space_group": "Ia-3", "share_of_atoms": 0.417, "formation_energy_eV_per_atom": -0.029, "structure_is_from": "the Materials Project"}, {"formula": "N2", "space_group": "Pa-3", "share_of_atoms": 0.083, "formation_energy_eV_per_atom": -0.016, "structure_is_from": "the Materials Project"}], "energy_above_that_mixture_meV_per_atom": -43}, "structure": {"cell": {"a": 6.571, "b": 5.559, "c": 5.28}, "sites": [["Li", "2a", 0, 0.1633, 0], ["Zn", "4b", 0.2468, 0.3295, 0.4922], ["Re", "2a", 0, 0.8252, 0.4927], ["N", "2a", 0, 0.1375, 0.5965], ["N", "2a", 0, 0.8102, 0.1503], ["N", "4b", 0.2258, 0.6739, 0.6105]], "relaxed_in": "r²SCAN", "before_relaxation": {"source": "a calculated one from the Alexandria database", "space_group": "Pmn2_1", "cell": {"a": 6.654, "b": 5.618, "c": 5.357}, "sites": [["Li", "2a", 0, 0.1621, 0], ["Zn", "4b", 0.2472, 0.3293, 0.4927], ["Re", "2a", 0, 0.8249, 0.4939], ["N", "2a", 0, 0.1376, 0.5979], ["N", "2a", 0, 0.8095, 0.1525], ["N", "4b", 0.2258, 0.6742, 0.6124]]}}, "notes_on_the_results": {"notes": ["Through its 4 N, Li shares corners with 8 Zn and 4 Re. Through its 4 N, Zn shares corners with 4 Li, 4 Zn (Zn–N–Zn 107 to 111°) and 4 Re. Through its 4 N, Re shares corners with 4 Li and 8 Zn.", "The relaxed crystal is itself among the listed phases, one from our own calculations.", "No moments survive from a start with parallel spins.", "The band gap is indirect, from the zone-boundary point k = (0, 0.5, 0) to the zone-boundary point k = (0.5, 0.5, 0.5). The least direct gap lies at a point near k = (0.5, 0.33, 0.42). Here k is in the reciprocal axes of the conventional cell."]}, "run_times": {"relaxation_and_ground_state": ["The learned potential PET-MAD, first guess at the structure, which DFT may not use (16 atoms): 10 s on 4 vCPUs (AMD EPYC).", "r²SCAN single point, 3 runs (16 atoms): from 10 s (36 k-points) to 29 s (48 k-points, spin-polarised) on 4 vCPUs (Intel Xeon), summing to 61 s.", "r²SCAN relaxation (16 atoms, 48 k-points, 5 steps): 18 s on 4 vCPUs (Intel Xeon).", "r²SCAN single point with band energies, 2 runs (16 atoms, 48 k-points): 18 s (bands at 18 k-points) and 29 s (bands at 65 k-points) on 4 vCPUs (Intel Xeon).", "r²SCAN+SOC single point with band energies (16 atoms, 36 k-points, bands at 13 k-points): 60 s on 16 vCPUs (Intel Xeon).", "Together these used 25 vCPU-minutes."]}}